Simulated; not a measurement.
{"formula": "YSc2Se3", "space_group": "Immm", "property": "electric field gradients and quadrupole couplings", "method": {"name": "r²SCAN", "program": "dft", "known_error": "In our tests on 74 crystals, 83 quadrupole couplings of various elements lay typically 10% from the measured ones, and within 25% four times in five, though small ones can be far off."}, "notes": ["The gradients are for atoms at rest. Vzz is the tensor's principal value of largest size. A coupling is the size of eQVzz/h, for the isotope's tabulated quadrupole moment Q (Stone, IAEA, INDC(NDS)-0833, 2021). A site's number counts its element's sites in the structure's order."], "caution": "Some of these results are doubtful; see the notes after them.", "values": {"sites": {"Y": {"Vzz_1e21_V_per_m2": -2.76, "asymmetry": 0.05}, "Sc": {"Vzz_1e21_V_per_m2": 0.57, "asymmetry": 0.09, "Vzz_axis": "along b (towards a neighbouring Se)", "isotope": "45Sc", "quadrupole_coupling_size_MHz": 3.03, "highest_NQR_line_MHz": 0.649}, "Se1": {"Vzz_1e21_V_per_m2": 2.21, "asymmetry": 0.75}, "Se2": {"Vzz_1e21_V_per_m2": -1.02, "asymmetry": 0.56}}}, "structure": {"cell": {"a": 3.947, "b": 5.57, "c": 11.784}, "sites": [["Y", "2a", 0, 0, 0], ["Sc", "4i", 0, 0, 0.3434], ["Se", "2d", 0.5, 0, 0.5], ["Se", "4j", 0.5, 0, 0.1769]], "relaxed_in": "r²SCAN", "starting_structure": "a calculated one from the Alexandria database"}, "ground_state": {"method": "r²SCAN", "program": "dft", "energy_above_hull_meV_per_atom": 35, "magnetic_order": "none"}, "notes_on_the_results": {"notes": ["At Y, Se1 and Se2, a coarser mesh of k-points may change the gradient by up to a quarter, or by 0.04 × 10²¹ V/m² where it is small."]}, "run_times": {"this_property": ["r²SCAN single point with electric field gradients, 2 runs (6 atoms): 8 s (1,536 k-points) and 12 s (3,000 k-points) on 16 vCPUs (AMD EPYC)."]}}